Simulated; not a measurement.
{"formula": "Nb2PdCu", "space_group": "P4/mmm", "property": "electric field gradients and quadrupole couplings", "method": {"name": "r²SCAN", "program": "our DFT code", "known_error": "In our tests on 74 crystals, 83 quadrupole couplings of various elements lay typically 10% from the measured ones, and within 25% four times in five, though small ones can be far off."}, "notes": ["The gradients are for atoms at rest. Vzz is the tensor's principal value of largest size. A coupling is the size of eQVzz/h, for the isotope's tabulated quadrupole moment Q (Stone, IAEA, INDC(NDS)-0833, 2021).", "The gradient at Pd is what is left of large parts that cancel. In our repeats of gradients over 0.3 × 10²¹ V/m² that passed our other checks, our DFT code's and VASP's sizes differed by over a quarter at 3 of 36 sites of Pd and 12 of 55 of Pt."], "caution": "Some of these results are doubtful; see the notes after them.", "structure": {"cell": {"a": 3.892, "c": 4.084}, "sites": [["Nb", "2e", 0, 0.5, 0.5], ["Pd", "1a", 0, 0, 0], ["Cu", "1c", 0.5, 0.5, 0]], "relaxed_in": "r²SCAN", "starting_structure": "a calculated one from the Alexandria database"}, "values": {"sites": {"Nb": {"Vzz_1e21_V_per_m2": -1.2, "asymmetry": 0.89, "isotope": "93Nb", "quadrupole_coupling_size_MHz": 9.32, "highest_NQR_line_MHz": 1.45}, "Pd": {"Vzz_1e21_V_per_m2": -4.33, "asymmetry": 0.0, "isotope": "105Pd", "quadrupole_coupling_size_MHz": 69.0, "highest_NQR_line_MHz": 20.7}, "Cu": {"Vzz_1e21_V_per_m2": -0.64, "asymmetry": 0.0, "Vzz_axis": "along c", "isotope": "63Cu", "quadrupole_coupling_size_MHz": 3.43, "highest_NQR_line_MHz": 1.72}}}, "ground_state": {"method": "r²SCAN", "program": "our DFT code", "energy_above_hull_meV_per_atom": 69, "magnetic_order": "none"}, "notes_on_the_results": {"notes": ["By Löwdin's projections, Cu's d orbitals hold 9.65 electrons, and dxy + dx²−y² − (dxz + dyz)/2 − dz² is +0.04, with z along the axis of Vzz. These counts move charge from anions to cations, so they compare only between sites with like neighbours, and to about 0.03 electron. A positive imbalance makes Vzz more positive, but uneven p orbitals, which aren't counted, often outweigh it.", "At Nb and Pd, a coarser mesh of k-points may change the gradient by up to a quarter, or by 0.04 × 10²¹ V/m² where it is small.", "Where the asymmetry is near 1, Vzz's sign and axis say little."]}, "run_times": {"this_property": ["Our DFT code, r²SCAN single point with electric field gradients (4 atoms, 16,000 k-points): 16 s on 16 vCPUs (AMD EPYC).", "Our DFT code, r²SCAN single point with electric field gradients (4 atoms, 6,300 k-points): 20 s on 4 vCPUs (AMD EPYC).", "Our DFT code, r²SCAN single point (4 atoms, 3,380 k-points): 19 s on 4 vCPUs (AMD EPYC).", "Together these used 6.9 vCPU-minutes."]}}